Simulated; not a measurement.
{"formula": "TiSiO4", "space_group": "F-43m", "property": "Raman spectrum", "method": {"name": "harmonic modes at Γ, from force constants, Born charges and Raman tensors by perturbation theory in r²SCAN, with Placzek's formula for a powder's areas at 532 nm and 300 K, off resonance", "program": "The DFT code, with our own scripts for the modes, their symmetries and their areas", "known_error": "In our tests on 40 insulators, half of 110 measured Raman lines were met within 1.4%, and nine in ten within 7%; the line of largest area was the one that is measured strongest in 8 of 10 crystals (whose spectra we took from memory), and no efficiency was set against a measured one."}, "notes": ["Strongest means of largest area. Widths aren't calculated, and a narrow line may stand taller.", "Only a few kinds of bond are examined in naming a mode's motion, so it may also stretch others.", "Stability away from Γ wasn't calculated.", "The remaining notes are on the crystal's structure and ground state.", "In a wide-gap oxide of Ti, V, Nb, Ta, Mo or W, the gap in r²SCAN is typically 0 to 15% below the measured edge of absorption, by our tests."], "caution": "Some of these results are doubtful; see the notes after them.", "structure": {"cell": {"a": 7.89}, "sites": [["Ti", "4a", 0, 0, 0], ["Si", "4c", 0.25, 0.25, 0.25], ["O", "16e", 0.1316, 0.1316, 0.1316]], "relaxed_in": "r²SCAN", "starting_structure": "a calculated one from the Alexandria database"}, "values": {"lines_allowed_by_symmetry": 5, "strongest_line_cm-1": 1094, "strongest_line_percent_of_area": 33, "strongest_line_efficiency_1e-9_per_cm_per_sr": 47, "total_efficiency_1e-9_per_cm_per_sr": 140, "lines": [{"frequency_cm-1": 330, "symmetry": "E", "area_percent_of_strongest": 73, "kinetic_energy_and_motion": "O 100%"}, {"frequency_cm-1": 374, "symmetry": "T2", "area_percent_of_strongest": 7, "kinetic_energy_and_motion": "O 69%, Ti 28%"}, {"frequency_cm-1": 628, "symmetry": "T2", "area_percent_of_strongest": 38, "kinetic_energy_and_motion": "Si 57%, Ti 35%"}, {"frequency_cm-1": 932, "symmetry": "T2", "area_percent_of_strongest": 83, "kinetic_energy_and_motion": "O 77%, Si 19%; stretches Si–O"}, {"frequency_cm-1": 1094, "symmetry": "A1", "area_percent_of_strongest": 100, "kinetic_energy_and_motion": "O 100%; stretches Si–O"}], "optical_modes_by_where_symmetry_allows_them": {"Raman": "A1 + E", "Raman and infrared": "3T2", "neither Raman nor infrared": "T1"}, "mean_electronic_permittivity": 2.46}, "ground_state": {"method": "r²SCAN", "program": "dft", "energy_above_hull_meV_per_atom": 85, "magnetic_order": "none"}, "notes_on_the_results": {"notes": ["The line at 932 cm⁻¹ is 83% as strong as the strongest, so a small error could make them change places.", "In the vibration at 1094 cm⁻¹, with the largest move of an atom taken as 0.1 Å, the first-order changes of length include +0.10 Å for Si–O (1.62 Å long) and −0.10 Å for Ti–O (1.80 Å long).", "The lowest frequency is too near zero to tell whether the crystal would distort, since for such a vibration a real one under 32 cm⁻¹ can't be told from an imaginary one.", "Polar modes are given at their transverse frequencies, with only the Raman area that is scattered within about 15 cm⁻¹ of those. Their longitudinal and oblique waves scatter at other frequencies, up to 1138 cm⁻¹, and are left out of the lines, the total and the shares.", "An imaginary mode, T1 at 14i cm⁻¹, isn't Raman-active, and so isn't among the lines."]}, "run_times": {"this_property": ["r²SCAN DFPT Γ-point phonons, permittivity and Born charges with their ground state (6 atoms, 4×4×4 k-mesh, further k-points of its own for the field's response): 20 s on 4 vCPUs (AMD EPYC).", "r²SCAN DFPT Raman tensors and χ⁽²⁾ with their ground state (6 atoms, 3×3×3 k-mesh, further k-points of its own for the field's response): 15 s on 16 vCPUs (Intel Xeon).", "Together these used 5.3 vCPU-minutes."]}}